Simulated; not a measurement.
{"film": "Al3Ta", "face": "Al₃Ta(110)", "precursor": "TaCl5", "co_reactants": ["Al(CH3)2Cl", "H2"], "about": "A calculated cycle of thermal atomic layer deposition (ALD), in growth on one face of the film itself, so it says nothing of nucleation on another material. Its values are calculated, and use a measurement only where they say so. The precursor and the process may never have been tried, and volatility wasn't calculated. * marks an adsorbed species, (g) a gas and (s) a solid. Formulas show which atoms are joined, and no multiple bonds.", "caveat": "In rev-vdW-DF2's tests of this slab with Cl, CO and an adatom, a finer k-mesh than the energies' moved an energy of adsorption by up to 0.01 eV (0.7%), a wider cell (where the site was the same) by 0.01 eV (0.6%), and more held layers by 0.04 eV (2.3%), where the percentages are of those energies' mean size.", "series": ["Thermal ALD on Al₃Ta(110) with Al(CH3)2Cl and then H2, in which the metal's precursor changes", "Thermal ALD on Al₃Ta(110) from TaCl5, in which the co-reactant changes", "Thermal ALD from TaCl5 and Al(CH3)2Cl and then H2, in which the film or its face changes"], "conditions": "TaCl5 at 10 Pa for 2 s, then Al(CH3)2Cl at 100 Pa for 10 s, then H2 at 100 Pa for 10 s, each followed by 5 s in vacuum. Single Al(CH3)2Cl units are in equilibrium with larger molecules, which are taken to land as such units with no barrier.", "method": {"slab": "The slab was cut from the crystal at rev-vdW-DF2's lattice (a = 3.846, c = 8.550 Å), and is 8.1 Å thick, with its lowest 57% of atoms held and Al outermost. In rev-vdW-DF2 it had the lowest surface energy of 23 endings of 9 low-index faces that aren't polar, each in its smallest cell, at chemical potentials midway between those of the film's equilibria with its two neighbouring solids.", "dft": "Plane-wave PAW DFT in our DFT code. Each adsorbed fragment and each step was calculated alone on a slab about 11 to 14 Å wide. Learned potentials proposed poses and paths, and rev-vdW-DF2 gave the structures and the adsorbates' harmonic vibrations. r²SCAN+rVV10, optB88-vdW and RPBE are single points on those. optB88-vdW is close kin to rev-vdW-DF2, so their agreement shows little. RPBE has no dispersion, and can leave a molecule unbound on those structures, which acts as a false barrier to its landing, so its kinetics means little for bulky precursors.", "network": "The steps were listed by rule: the loss of each ligand, the scissions of small fragments, chosen transfers of H and of ligands, and the ways to volatile products. A step outside that list may be faster. A metal complex or silane that any of our cycles doses is taken only in the pose in which it lands, even where a step makes it on the face. Some have a form that is lower by 0.2 to about 2 eV, so such a step can be far too slow. No step here joins C* to C2*, which can matter. The co-reactant by itself runs on all this cycle's steps, which depend on the precursor's ligands, so its own deposit, and whether growth counts as self-limited, can differ greatly between cycles on one face.", "rates": "Harmonic transition-state theory, on the adsorbates' own modes less a saddle's lowest, with those under 50 cm⁻¹ raised to that, and ideal gases with their full entropy. There's no tunnelling, and equivalent paths count once. Diffusion and a molecule's landing in its adsorbed state are assumed to have no barrier. An atom joins or leaves a solid, with no barrier, as a bare adatom. On a flat face a lone one usually lies well above the solid, so the last ligand may leave more easily at a real step or island. A metal atom can also do so with one of the face's O, as at a kink, and in a further run with one halogen. Either can give etching, which may or may not be real. Where DFT's layers of a compound film's own elements, or of Al or Zn, gather into islands, atoms also pass straight between those and the solids, which can speed etching as well as growth, though a step's values are a lone adatom's. Other atoms first have to leave theirs.", "simulation": "Our own mean-field rate equations, with 15 sites a nm² and nothing fitted to measurements, ran from the clean face for up to 100 cycles. Residues can go on building up for thousands, so even a growth that isn't marked as still changing may later fall, or stop. By-products never return, one with a metal, Si or B but no C or H leaves no faster than its vapour pressure in that functional allows (where it isn't also a reactant, and the calculated solids and 100 Pa of O2 can make it up; RPBE's is often many powers of ten above the others', and can give false etching), and the face keeps its structure. In a cycle, residues stay on top and block the face, and a solid that their chemical potentials favour is only noted. The precursor was also run by itself, on the steps that all its cycles on this face share, and once more with its metal's carbides, nitrides, oxides and phosphides free to grow and one atomic layer of the film within reach. Any carbon of its own can also become graphite, with no barrier, in a third such run, and in no other. In those three its own O, and its N except on a nitride, are crowded as its other fragments are. No other solid has a surface of its own, so the model can miss the growth of an oxide that ends a real window. The cycles ended sooner only where they repeated exactly, or were very slow to integrate. Any others are marked as still changing if their deposit varied by over 5% plus 0.005 atoms a nm² in the last 30, unless they swing. A swing's mean can depend on the time steps. The metal and each calculated compound of the film's two elements can grow, with no barrier to nucleation or to mixing, though a bare metal atom reaches a compound only through its pure solid, and one atomic layer of the earlier film can react in each cycle, or in the whole of a reactant's run by itself. Many windows rest on that depth. Bare foreign adatoms that are under 1e-20 a site name no solid, unless the face also holds islands of them, or bare carbon chains.", "crowding": "A fragment's binding weakens as in DFT's layers of it, or of one with the same two or more atoms other than H, and steeply beyond the densest, which a small cell can make too sharp for a large ligand. Any other, and NH3, is raised by the layer's spreading pressure times its van der Waals footprint, and if it's volatile by at most its binding. Any attraction in DFT's layers is left out, unless single atoms gather into islands. A gas with a calculated vapour pressure counts as volatile above 1e-4 Pa, a sharp switch that can itself start or stop the growth. Only this cycle's own layers lend their curves, so another cycle on this face may crowd the same fragment differently. A molecule that may lie on top of the layer takes almost no room, so one that evaporates slowly can pile up past a layer. A metal complex's saddle is raised as its reactants are, and any other by the mean of its two sides. There are no hydrogen bonds between unlike species, so NH3 and H2O are hindered too much. In 5678 of our rev-vdW-DF2 calculations of a fragment or a saddle in a layer of another, made after this rule was chosen, the mean rise was 0.52 eV, and 0.80 eV by this rule, whose mean error was 0.50 eV (77% of the rises' mean size). 40% of those layers were of O, CO, Cl or F, and 75% on pure metals. A full layer can jam, since a step's products need their whole size in it, which can give a false lack of growth. Growth can be very sensitive to those sizes: making one residue 7% smaller cut one cycle's a hundredfold, and giving fragments that differ only in H their own sizes, in place of one, moved some onsets by over 200 K, in several functionals alike. The model also assumes that H crowds only H, that bare metal atoms crowd only each other, that a co-reactant's own O, N, halogen, Si, B, Al or Zn species crowd only each other (but for O beside a halide or oxide precursor), and that all the rest crowd each other. In DFT's layers those groups do crowd each other. The assumption stands in for a real layer's defects and for reactions on top of it, so the groups' amounts can add up to more than a real face holds. One further run has a single group."}, "checks_against_measurements": ["This model missed our pass mark against published processes (70% of each outcome right, and temperatures within 50 K, better than guessing their median and 75% in order). So did an earlier version, whose cases guided its changes. It ran at its own doses, on flat faces, and is fitted to no case, but wasn't built blind to any. Growth counted, self-limited or not, at any temperature that the paper tried, unless one foreign solid stayed favoured. The figures are rev-vdW-DF2's. Its new cases are too few for a pass. Of 6 processes that grew the metal, it grew it in 3, but all of those are just old cases with one more dose. In 6 that grew an oxide or a nitride, it grew no metal, but nothing else either. For 7 precursors, its temperatures of decomposition were a mean 219 K from the published ones (42% of the absolute temperature; +162 K with its sign), or 120 K (23%; +40 K) if their carbon can become graphite, against 85 K for guessing their median. Many of the published ones are only upper bounds, and one is disputed. On the old cases, which are no test of the changes, it grew the metal in 19 of the 24 that did (RPBE in 4, and rev-vdW-DF2 in 2 if every adsorbate crowds every other), and wrongly in 3 of the 11 that didn't. It was off by 78 K (16%; +58 K) in 18 lowest reported temperatures of growth, against 47 K for guessing, and by 267 K (50%; +255 K) in 8 of decomposition, or 126 K (24%; +37 K) with graphite, against 86 K. Temperatures outside 50 to 650 °C count as those ends, and without graphite 9 of the 15 precursors didn't decompose below 650 °C. Most of the processes that grew the metal burn the ligands of Ru, Rh or Ir, and none confirms the model's growth from a chloride, or of a silicide or an aluminide.", "Against the tabulated enthalpies of 26 whole reactions of 12 precursors (halides, carbonyls and RuO₄), for each molecule of precursor, the mean absolute error was 1.57 eV (47% of the mean size) in rev-vdW-DF2, 1.59 (47%) in r²SCAN+rVV10, 1.94 (57%) in optB88-vdW and 1.76 (52%) in RPBE. Every one was too far uphill in every method, so the methods' spread doesn't show this error. VASP repeated three of them in all but RPBE, and was a further 0.05 to 0.36 eV uphill (2% to 13% of the error). In rev-vdW-DF2, 93 differences between them of over 0.3 eV (5.1 on average) were 15% off, and 95% had the right sign. So rev-vdW-DF2 missed our pass mark (0.5 eV and 15%). For 3 that burn two precursors' ligands, the mean absolute error was 5.53 eV (8.9% of the mean size) in rev-vdW-DF2, 4.46 (7.1%) in r²SCAN+rVV10, 5.67 (9.1%) in optB88-vdW and 4.88 (7.8%) in RPBE. So rev-vdW-DF2 missed our pass mark (the same).", "Against 15 barriers of small molecules on Ru, Rh, Ir and NiAl, derived from measurements (three are those of functionals that match molecular beams, one of them RPBE), the mean absolute error was 0.41 eV (46% of the mean size) in rev-vdW-DF2, 0.50 (55%) in r²SCAN+rVV10, 0.35 (39%) in optB88-vdW and 0.16 (18%) in RPBE. On average rev-vdW-DF2 put the 7 from the gas 0.56 eV (77%) too low, the 5 splittings on the surface 0.29 eV (31%) too low and the 3 recombinations 0.28 eV (22%) too high. In rev-vdW-DF2, 29 differences between them of over 0.2 eV (0.87 on average) were 58% off, and 86% had the right sign. So rev-vdW-DF2 missed our pass mark (0.2 eV and 25%, with differences under 50% off and 85% right in sign). RPBE met it. Trends between faces are barely tested. No measured case had a halogen, a precursor or a large ligand, or was on Mo or a silicide.", "Against 9 binding energies of H, O and small molecules on Ru, Rh and Ir, derived from measurements, the mean absolute error was 0.33 eV (29% of the mean size) in rev-vdW-DF2, 0.49 (43%) in r²SCAN+rVV10, 0.33 (29%) in optB88-vdW and 0.29 (25%) in RPBE. In rev-vdW-DF2, all of them were too strong. RPBE's error is mostly that of NH₃ and two alkanes, which it binds too weakly or not at all. In rev-vdW-DF2, 7 differences between them of over 0.2 eV (0.61 on average) were 25% off, and 100% had the right sign. So rev-vdW-DF2 missed our pass mark (0.2 eV and 25%, with differences under 50% off and 85% right in sign). Trends between faces are barely tested. No measured case had a halogen, a precursor or a large ligand, or was on Mo or a compound."], "this_network": {"fragments": 48, "steps": {"with a saddle": 70, "with no saddle on their lowest proposed path": 2, "with an estimated top": 3, "dropped, since a fragment of theirs falls apart by itself": 1}, "layers": 11}, "how_steps_are_given": "Each functional's list is the reaction energy and the barrier (electronic, in eV), and log10 of the rate constant per second at 200, 300 and 400 °C. All are for the bare face, and count from reactants that lie apart, so crowding changes them. A rate is the constant times each reactant's coverage, and a landing's is for one site at its dose's pressure. The bonds and the prefactor are rev-vdW-DF2's, and the prefactor goes with the electronic barrier at 300 °C. The lists of fastest steps rank only scissions, chosen transfers and desorption, and not additions or most other reverse steps, which may be faster.", "cycle": {"simulation": "rev-vdW-DF2's at 375 °C", "outcome": "self-limited growth, off the film's composition; a dose converts or removes nearly all of the main solid within reach, so the amounts may depend on that assumed depth", "its last cycle's balance for each Ta atom, to two figures, without traces but with side reactions, which an endless supply of gas can make huge": "52 TaCl5(g) + 740 [Al(CH3)2Cl]2(g) + 1.2e+06 Al(CH3)2Cl(g) → 0.46 Ta2Al(s) + 0.075 Ta(s) + 51 TaCl4(g) + 590000 Al(CH3)3(g) + 1400 AlH(CH3)2(g) + 590000 Al(CH3)Cl2(g) + 150 AlCl3(g) + 3.9 AlHCl2(g) + 1.3 AlCl(g) + 490 C2H4(g) + 120 C2H2(g) + 25 H2(g) + 160 CH3(g) + 40 CH4(g) + 7.8 HCl(g)", "route": "One closed route along that cycle's net flows, for one unit of Ta2Al. Others run beside it, so its net reaction needn't be the balance. On balance this route takes up no H2.", "net": {"reaction": "2 TaCl5(g) + 6 [Al(CH3)2Cl]2(g) → Ta2Al(s) + 11 Al(CH3)Cl2(g) + 13 CH3(g)", "electronic energy, and free energy at 200, 300 and 400 °C with each gas at 1 bar, in eV": {"rev-vdW-DF2": [28.29, 14.85, 12.4, 9.97], "r²SCAN+rVV10": [26.83, 13.39, 10.94, 8.51], "optB88-vdW": [28.52, 15.09, 12.63, 10.2], "RPBE": [24.53, 11.09, 8.64, 6.2]}, "agreement": "The functionals agree on the sign at 300 °C, where they differ by up to 3.99 eV, or 36% of its mean size.", "by_other_methods": {"about": "Enthalpy at 298 K, partly from measurement. The gases and the solid's free atoms are in each method, in Gaussians, with rev-vdW-DF2's vibrations. The atoms condense by their elements' measured enthalpies of sublimation (CRC Handbook, 2000), and a compound forms from its elements in rev-vdW-DF2. It has no spin–orbit coupling, whose lowering of a heavy atom would put deposition further downhill. No rate or simulation uses it. Against the tabulated enthalpies of 12 reductions of gaseous halides and oxides by H₂, the mean absolute error was 0.46 eV (20% of the mean size) in ωB97M-V, 0.55 (23%) in ωB97M(2) and 0.35 (15%) in CCSD(T). So ωB97M-V missed our pass mark (0.5 eV and 15%). On the 26 reactions by which the slabs' methods were checked, the mean absolute error was 0.72 eV (21% of the mean size) in ωB97M-V, 0.85 (25%) in ωB97M(2) and 0.32 (9.4%) in CCSD(T). On the 3 that burn ligands, the mean absolute error was 1.68 eV (2.7% of the mean size) in ωB97M-V, 1.68 (2.7%) in ωB97M(2) and 0.32 (2.1%) in CCSD(T) (on the 1 that gave a value). No scored case had Rh or Ir.", "enthalpy_at_25_°C_eV": {"CCSD(T)": 25.76, "ωB97M-V": 26.35, "ωB97M(2)": 27.11}}}, "doses": [{"dose": "TaCl5", "sum": "2 TaCl5(g) → 2 Ta(s) + 10 Cl*", "steps": [{"step": "TaCl5(g) → TaCl5*", "times": "2", "rev-vdW-DF2": [-2.3, 0.0, 3.6, 3.6, 3.6], "r²SCAN+rVV10": [-2.57, 0.0, 3.6, 3.6, 3.6], "optB88-vdW": [-2.33, 0.0, 3.6, 3.6, 3.6], "RPBE": [-0.93, 0.0, 3.6, 3.6, 3.6]}, {"step": "TaCl5* → TaCl4* + Cl*", "times": "2", "rev-vdW-DF2": [-0.96, 0.28, 9.7, 10.3, 10.6], "r²SCAN+rVV10": [-0.86, 0.36, 8.9, 9.6, 10.1], "optB88-vdW": [-0.94, 0.3, 9.6, 10.1, 10.5], "RPBE": [-0.95, 0.31, 9.5, 10.0, 10.4], "bonds_at_the_saddle": "Ta–Cl 3.08 Å", "log10_prefactor": 12.8}, {"step": "TaCl4* → TaCl3* + Cl*", "times": "2", "rev-vdW-DF2": [0.11, 0.53, 7.5, 8.5, 9.2], "r²SCAN+rVV10": [0.26, 0.66, 6.2, 7.4, 8.2], "optB88-vdW": [0.09, 0.52, 7.6, 8.6, 9.2], "RPBE": [-0.04, 0.47, 8.2, 9.1, 9.7], "bonds_at_the_saddle": "Ta–Cl 3.36 Å", "log10_prefactor": 13.2}, {"step": "TaCl3* → TaCl2* + Cl*", "times": "2", "rev-vdW-DF2": [0.03, 0.36, 9.0, 9.6, 10.1], "r²SCAN+rVV10": [0.09, 0.41, 8.5, 9.2, 9.8], "optB88-vdW": [0.01, 0.34, 9.2, 9.8, 10.3], "RPBE": [-0.15, 0.27, 9.9, 10.4, 10.8], "bonds_at_the_saddle": "Ta–Cl 3.59 Å", "log10_prefactor": 12.8}, {"step": "TaCl2* → TaCl* + Cl*", "times": "2", "rev-vdW-DF2": [0.41, 0.68, 5.2, 6.4, 7.3], "r²SCAN+rVV10": [0.37, 0.75, 4.4, 5.8, 6.8], "optB88-vdW": [0.38, 0.64, 5.5, 6.7, 7.5], "RPBE": [0.24, 0.65, 5.5, 6.7, 7.5], "bonds_at_the_saddle": "Ta–Cl 3.67 Å", "log10_prefactor": 12.4}, {"step": "TaCl* → Ta* + Cl*", "times": "2", "rev-vdW-DF2": [0.77, 0.92, 2.5, 4.3, 5.5], "r²SCAN+rVV10": [1.04, 1.19, -0.3, 1.9, 3.5], "optB88-vdW": [0.77, 0.91, 2.7, 4.4, 5.6], "RPBE": [0.9, 1.05, 1.2, 3.1, 4.5], "bonds_at_the_saddle": "Ta–Cl 4.01 Å", "log10_prefactor": 12.4}, {"step": "Ta* → Ta(s)", "times": "2", "reaction_energy_eV": {"rev-vdW-DF2": -2.2, "r²SCAN+rVV10": -2.41, "optB88-vdW": -2.14, "RPBE": -2.03}}]}, {"dose": "Al(CH3)2Cl", "sum": "2 Ta(s) + 6 [Al(CH3)2Cl]2(g) + 10 Cl* → Ta2Al(s) + 11 Al(CH3)Cl2(g) + 13 CH3(g)", "steps": [{"step": "[Al(CH3)2Cl]2(g) → 2 Al(CH3)2Cl*", "times": "6", "rev-vdW-DF2": [-1.74, 0.0, 4.4, 2.6, 1.0], "r²SCAN+rVV10": [-1.95, 0.0, 4.7, 3.8, 2.2], "optB88-vdW": [-1.63, 0.0, 4.5, 3.0, 1.4], "RPBE": [-0.31, 0.0, -1.3, -3.3, -4.6]}, {"step": "Al(CH3)2Cl* → Al(CH3)Cl* + CH3*", "times": "12", "rev-vdW-DF2": [0.25, 0.43, 8.8, 9.6, 10.1], "r²SCAN+rVV10": [0.37, 0.47, 8.4, 9.3, 9.9], "optB88-vdW": [0.23, 0.45, 8.6, 9.4, 10.0], "RPBE": [0.09, 0.39, 9.2, 9.9, 10.4], "bonds_at_the_saddle": "Al–C 3.65 Å", "log10_prefactor": 13.4}, {"step": "Al(CH3)Cl* → AlCl* + CH3*", "rev-vdW-DF2": [0.69, 0.75, 4.9, 6.3, 7.3], "r²SCAN+rVV10": [0.83, 0.83, 4.4, 5.9, 6.9], "optB88-vdW": [0.66, 0.74, 5.1, 6.5, 7.4], "RPBE": [0.61, 0.64, 6.2, 7.3, 8.2], "bonds_at_the_saddle": "Al–C 4.07 Å", "log10_prefactor": 13.0}, {"step": "AlCl* → Al* + Cl*", "rev-vdW-DF2": [-0.28, 0.15, 11.1, 11.4, 11.6], "r²SCAN+rVV10": [-0.22, 0.24, 10.2, 10.6, 10.9], "optB88-vdW": [-0.26, 0.16, 11.0, 11.3, 11.5], "RPBE": [-0.26, 0.11, 11.5, 11.7, 11.9], "bonds_at_the_saddle": "Al–Cl 2.26 Å", "log10_prefactor": 12.7}, {"step": "Al(CH3)Cl* + Cl* → Al(CH3)Cl2*", "times": "11", "rev-vdW-DF2": [-0.47, 0.04, 12.1, 12.1, 12.2], "r²SCAN+rVV10": [-0.54, 0.05, 11.9, 12.0, 12.1], "optB88-vdW": [-0.49, 0.01, 12.3, 12.3, 12.4], "RPBE": [-0.38, 0.02, 12.2, 12.3, 12.3], "bonds_at_the_saddle": "Al–Cl 5.41 Å", "log10_prefactor": 12.5}, {"step": "Al(CH3)Cl2* → Al(CH3)Cl2(g)", "times": "11", "rev-vdW-DF2": [2.01, 2.01, -3.6, 0.0, 2.5], "r²SCAN+rVV10": [2.15, 2.15, -5.0, -1.2, 1.5], "optB88-vdW": [2.0, 2.0, -3.4, 0.1, 2.6], "RPBE": [1.15, 1.15, 5.5, 7.5, 8.9], "log10_prefactor": 17.7}, {"step": "CH3* → CH3(g)", "times": "13", "rev-vdW-DF2": [2.13, 2.13, -6.2, -2.5, 0.1], "r²SCAN+rVV10": [1.94, 1.94, -4.2, -0.8, 1.5], "optB88-vdW": [2.14, 2.14, -6.3, -2.6, 0.0], "RPBE": [1.8, 1.8, -2.7, 0.4, 2.6], "log10_prefactor": 16.2}, {"step": "2 Ta(s) + Al* → Ta2Al(s)", "reaction_energy_eV": {"rev-vdW-DF2": -0.96, "r²SCAN+rVV10": -1.23, "optB88-vdW": -0.92, "RPBE": -1.01}}]}]}, "competing_reactions": {"fastest_steps_of_each_reactant_and_ligand": {"TaCl5*": [{"step": "TaCl5* + Al(CH3)2* → TaCl4* + Al(CH3)2Cl*", "rev-vdW-DF2": [-1.38, 0.02, 12.1, 12.1, 12.1], "r²SCAN+rVV10": [-1.41, 0.19, 10.2, 10.6, 10.8], "optB88-vdW": [-1.34, 0.01, 12.1, 12.1, 12.2], "RPBE": [-1.26, 0.29, 9.1, 9.7, 10.1], "bonds_at_the_saddle": "Ta–Cl 3.09 Å, Al–Cl 2.97 Å", "log10_prefactor": 12.2}, {"step": "TaCl5* → TaCl4* + Cl*", "values": "as above"}, {"step": "TaCl5* + Al(CH3)2Cl* → Al(CH3)2Cl2* + TaCl4*", "note": "In DFT further bonds parted beyond its top.", "rev-vdW-DF2": [-0.74, 0.49, 7.7, 8.6, 9.3], "r²SCAN+rVV10": [-0.54, 0.78, 4.6, 6.1, 7.1], "optB88-vdW": [-0.86, 0.49, 7.7, 8.7, 9.3], "RPBE": [-0.94, 0.82, 4.2, 5.7, 6.8], "bonds_at_the_saddle": "Ta–Cl 3.15 Å, Al–Cl 3.00 Å", "log10_prefactor": 13.0}, {"step": "TaCl5* → TaCl5(g)", "rev-vdW-DF2": [2.3, 2.3, -6.3, -2.2, 0.6], "r²SCAN+rVV10": [2.57, 2.57, -9.1, -4.5, -1.4], "optB88-vdW": [2.33, 2.33, -6.6, -2.5, 0.4], "RPBE": [0.93, 0.93, 8.4, 9.9, 10.9], "log10_prefactor": 18.0}], "Al(CH3)2Cl*": [{"step": "Al(CH3)2Cl* → Al(CH3)Cl* + CH3*", "values": "as above"}, {"step": "TaCl5* + Al(CH3)2Cl* → Al(CH3)2Cl2* + TaCl4*", "values": "as above"}, {"step": "Al(CH3)2Cl* → Al(CH3)2* + Cl*", "rev-vdW-DF2": [0.43, 7.0, 8.0, 8.8], "r²SCAN+rVV10": [0.54, 0.62, 6.5, 7.6, 8.4], "optB88-vdW": [0.41, 0.59, 6.8, 7.9, 8.7], "RPBE": [0.31, 0.52, 7.6, 8.5, 9.2], "bonds_at_the_saddle": "Al–Cl 3.89 Å", "log10_prefactor": 13.1}, {"step": "Al(CH3)2Cl* → Al(CH3)2Cl(g)", "rev-vdW-DF2": [1.51, 1.51, 2.6, 5.2, 7.1], "r²SCAN+rVV10": [1.69, 1.69, 0.7, 3.7, 5.7], "optB88-vdW": [1.48, 1.48, 3.0, 5.6, 7.3], "RPBE": [0.62, 0.62, 12.1, 13.1, 13.1], "log10_prefactor": 18.6}], "H2*": [{"step": "H2* → H2(g)", "rev-vdW-DF2": [0.06, 0.06, 11.6, 11.5, 11.5], "r²SCAN+rVV10": [0.05, 0.05, 11.6, 11.5, 11.5], "optB88-vdW": [0.07, 0.07, 11.5, 11.4, 11.4], "RPBE": [-0.01, 0.0, 12.3, 12.1, 12.0], "log10_prefactor": 12.0}, {"step": "H2* → 2 H*", "rev-vdW-DF2": [0.18, 1.0, 0.3, 1.9, 3.0], "r²SCAN+rVV10": [0.15, 1.01, 0.1, 1.8, 3.0], "optB88-vdW": [0.17, 1.03, -0.1, 1.6, 2.8], "RPBE": [0.28, 1.08, -0.6, 1.2, 2.5], "bonds_at_the_saddle": "H–H 1.22 Å", "log10_prefactor": 10.7}, {"step": "H2* + Cl* → HCl* + H*", "rev-vdW-DF2": [1.46, 1.46, -4.3, -1.8, 0.0], "r²SCAN+rVV10": [1.48, 1.48, -4.7, -2.1, -0.3], "optB88-vdW": [1.51, 1.51, -4.9, -2.3, -0.4], "RPBE": [1.42, 1.46, -4.6, -2.0, -0.2], "bonds_at_the_saddle": "H–H 1.50 Å, H–Cl 1.35 Å", "log10_prefactor": 11.0}], "CH3*": [{"step": "CH3* → CH2* + H*", "rev-vdW-DF2": [0.58, 1.52, -2.6, 0.0, 1.8], "r²SCAN+rVV10": [0.62, 1.48, -2.1, 0.3, 2.1], "optB88-vdW": [0.56, 1.65, -4.0, -1.2, 0.8], "RPBE": [0.72, 1.81, -5.6, -2.6, -0.4], "bonds_at_the_saddle": "C–H 1.67 Å", "log10_prefactor": 13.3}, {"step": "CH3* → CH3(g)", "values": "as above"}]}, "the_precursor_alone": {"about": "One dose and purge of the precursor on the clean face at 400 °C, in rev-vdW-DF2's simulation.", "gases_given_off_less_taken_up_per_nm2": {"TaCl5(g)": -26, "TaCl4(g)": 22, "AlCl3(g)": 11, "AlCl(g)": 0.0082}, "left_on_each_nm2": {"Cl*": 9.3}, "one_of_its_routes": "TaCl5(g) → TaCl4(g) + Cl*", "steps": [{"step": "TaCl5(g) → TaCl5*", "values": "as above"}, {"step": "TaCl5* → TaCl4* + Cl*", "values": "as above"}, {"step": "TaCl4* → TaCl4(g)", "rev-vdW-DF2": [3.34, 3.34, -16.5, -10.5, -6.3], "r²SCAN+rVV10": [3.39, 3.39, -17.1, -11.0, -6.7], "optB88-vdW": [3.31, 3.31, -16.2, -10.2, -6.1], "RPBE": [1.9, 1.9, -1.2, 2.1, 4.4], "log10_prefactor": 18.8}]}, "by_thermodynamics": {"about": "Each reactant's most favourable overall reaction by itself or with the film, whatever its rate, among the calculated solids and this network's gases, by rev-vdW-DF2's free energy at 300 °C.", "TaCl5": {"reaction": "13/15 Al3Ta(s) + TaCl5(g) → 5/3 AlCl3(s) + 14/15 Ta2Al(s)", "electronic energy, and free energy at 200, 300 and 400 °C with each gas at 1 bar, in eV": {"rev-vdW-DF2": [-2.71, -1.59, -1.38, -1.16], "r²SCAN+rVV10": [-2.96, -1.84, -1.63, -1.41], "optB88-vdW": [-3.05, -1.94, -1.72, -1.5], "RPBE": [-0.86, 0.26, 0.47, 0.69]}, "agreement": "The functionals disagree on the sign at 300 °C, where they differ by up to 2.19 eV, or 168% of its mean size."}, "Al(CH3)2Cl": {"reaction": "6/13 Al3Ta(s) + Al(CH3)2Cl(g) → 0.5128 Al4C3(s) + 1/3 AlCl3(s) + 6/13 TaC(s) + 3 H2(g)", "electronic energy, and free energy at 200, 300 and 400 °C with each gas at 1 bar, in eV": {"rev-vdW-DF2": [-0.26, -1.36, -1.48, -1.61], "r²SCAN+rVV10": [-0.22, -1.31, -1.43, -1.56], "optB88-vdW": [-0.47, -1.57, -1.69, -1.81], "RPBE": [1.08, -0.02, -0.14, -0.27]}, "agreement": "The functionals agree on the sign at 300 °C, where they differ by up to 1.55 eV, or 131% of its mean size."}, "H2": "none"}, "decomposition_in_the_gas": {"method": "Single points in Gaussian bases in our DFT code, on PBE0-D3(BJ) structures, for the single steps that a search with the learned potential OrbMol-v2 found likeliest. Saddles have transition-state theory's rates, and bonds that break without one a ceiling, from rejoining at every collision. The rates are for 10 Pa of the vapour in 100 Pa of N2, and are forward ones alone, so less is lost where the products rejoin. Surfaces, chains and routes of several steps aren't counted, and can be far faster. Against 5 measured rates of silanes' and aluminium alkyls' eliminations at high pressure, the rates were off by a mean factor of 18.1 in ωB97M-V, 19.8 in PBE0-D3(BJ) and 86.0 in r²SCAN-D4. As free-energy barriers, in ωB97M-V, 8 differences between them of over 0.2 eV (0.68 on average) were 29% off, and 100% had the right sign. So ωB97M-V missed our pass mark (tenfold, with differences under 50% off and 85% right in sign). No transition metal's rate was checked, nor the slowing at low pressure. These rates aren't in the simulation.", "TaCl5": {"fastest_at_400_°C": "TaCl5 → TaCl4 + Cl", "log10 of a ceiling on the calculated channels' forward rate per second at 200, 300 and 400 °C": {"ωB97M-V": [-20.1, -13.6, -9.1], "PBE0-D3(BJ)": [-21.3, -14.6, -9.9], "r²SCAN-D4": [-22.6, -15.7, -10.8], "ωB97M(2)": [-21.2, -14.5, -9.9], "CCSD(T)": [-20.7, -14.1, -9.5]}}, "Al(CH3)2Cl": {"fastest_at_400_°C": "Al(CH3)2Cl → Al(CH3)Cl + CH3", "doubts": ["Some of these results are doubtful; see the notes after them."], "log10 of a ceiling on the calculated channels' forward rate per second at 200, 300 and 400 °C": {"ωB97M-V": [-21.8, -14.8, -9.9], "PBE0-D3(BJ)": [-19.4, -12.7, -8.2], "r²SCAN-D4": [-18.0, -11.5, -7.2], "ωB97M(2)": [-21.3, -14.4, -9.6], "CCSD(T)": [-20.6, -13.8, -9.1]}, "notes_on_the_results": {"doubts": ["The splitting of Al2(CH3)4Cl2 isn't counted as decomposition. In ωB97M-V, 0.942% of the formula units in 10 Pa are single Al(CH3)2Cl at 100 °C, and 100% at 400 °C. The total lacks their reactions with each other, and the oligomers' own channels."]}}, "H2": {"fastest_at_400_°C": "H2 → 2 H", "log10 of a ceiling on the calculated channels' forward rate per second at 200, 300 and 400 °C": {"ωB97M-V": [-39.8, -31.6, -25.8], "PBE0-D3(BJ)": [-38.0, -30.1, -24.5], "r²SCAN-D4": [-39.4, -31.3, -25.6], "ωB97M(2)": [-39.8, -31.6, -25.8], "CCSD(T)": [-40.2, -31.9, -26.1]}}}}, "simulated_growth": {"about": "Simulated every 25 °C. Growth is the metal's atoms a nm² in the last cycle, and counts from 0.15. It's unlimited, as in chemical vapour deposition, if it's over 30 or if a dose of the precursor by itself still deposits over a quarter as much after 200 to 1,900 s of it, on the shared steps, which lack any traps or routes that this cycle's add. That deposit may then still be changing, by tenfold or more. What one reactant deposits otherwise is named at about that share, and etching is a net loss of the metal. Such rates assume an endless supply of gas. Self-limited growth needn't be saturated, since the cycle may clear the residues that stop a reactant by itself. A window is where growth is self-limited, the metal's share of the deposit is within 9 at.% of the film's, the precursor doesn't go on depositing with its residues, and no foreign solid is named. One is named only if it's favoured at the end of every dose (in unlimited growth, of the precursor's), among the elements and the incomplete set of compounds, nearly all binary, that were calculated. The face also has to hold over one atom a nm² of each of its foreign elements, even if only in whole ligands, so a solid may be favoured within a window too. Of several, the one that gains most for each of its atoms is named, though another may be more stable. Where the cycles swing, and no solid passes that test in all of them, one that passes it in over half of them is named. Wherever growth passed those tests as self-limited, up to five cycles were also run with the precursor's dose 100 times as long, and likewise with that of any co-reactant with Al or Zn. The precursor's part of a deposit is its metal, and that co-reactant's is all the rest. Unless that part was then under 4.5 atoms a nm², or under 7.5 times the usual growth, whole runs followed with the dose 10 and 100 times as long, and one that swings gives its mean. A rise from one length to the next is steep if each usual dose's length adds over 0.15 atoms a nm², and over a quarter of the usual growth. Growth doesn't count as self-limited where that part passes 45 atoms a nm² (80 for the precursor on a metal, with a co-reactant of Si or B, or with one of Al or Zn where the precursor alone deposits under 0.15) with or after a steep rise, even if it then levels off. Where the hundredfold dose gave under 45, but over 13.5 and over 22.5 times the usual growth, a dose 1,000 times as long was run too, which counts only if its own rise is steep. All those runs start from the clean face, which a longer dose can poison sooner, so a rise can be missed. The amounts are given up to 400 °C, and not for the further runs. All four functionals put every checked deposition from a halide, a carbonyl or RuO4 too far uphill, by about half of its enthalpy's mean size, so a lack of growth, or etching, may be false even where they agree.", "doubt": "No calculated solid limits how fast AlHCl2 can leave, so that volatility is assumed. TaCl4 leaves as fast as its vapour pressure in the model allows at 125 °C in rev-vdW-DF2; 125 °C in r²SCAN+rVV10; 150 °C in optB88-vdW. That rate is an upper bound, and the pressure can be several powers of ten off, so any etching, onset or end of growth there is unsure. In rev-vdW-DF2 at 325 to 400 °C a dose converts or removes nearly all of the main solid in the one layer within reach, so with a deeper reach it might go on. Near or below the simulated amounts of Cl*, DFT's layers rebuild the face or react, so their saturation is unsure, and a real face may go on reacting.", "rev-vdW-DF2": {"°C": [100, 150, 200, 250, 300, 350, 400], "Ta in a cycle": [0.011, 0, 0, 0.01, 0, 0.18, 0.65], "Al in a cycle": [-0.027, 0, 0, 0, 0, 0.083, 0.3], "Ta from the precursor alone": [0, 0, 0, 0, 0, 0, 0], "still_changing_in_the_last_cycle": "125 °C", "at_250_°C_where_the_cycles_give_no_growth": {"left_on_each_nm2": {"Cl*": 2.1, "AlCl3*": 1.1, "TaCl4*": 1.0, "TaCl3*": 0.077}, "most_limiting_step": "CH3* → CH3(g), in the dose and purge of Al(CH3)2Cl. Its barrier on the bare face is 2.13 eV. Made ten times faster both ways, it raises the growth a few cycles later from 0.01 to 0.35, the most of 34 tried that pile up no residue. Over the last 20 of 200 more cycles the mean growth is 0.35 with that haste, and 0.01 without."}}, "r²SCAN+rVV10": {"°C": [100, 150, 200, 250, 300, 350, 400], "Ta in a cycle": [0, 0, 0, 0, 0, 0.017, 1.8], "Al in a cycle": [-0.0057, -0.13, 0, 0, 0, 0.052, 5.7], "Ta from the precursor alone": [0, 0, 0, 0, 0, 0, 0], "atoms from Al(CH3)2Cl alone, in one dose after a long exposure of the clean face": [0, 0, 0, 0, 0, 0, 1.2], "still_changing_in_the_last_cycle": "150 °C", "where_the_film_loses_almost_only_Al,_which_can't_last": "100 to 125 °C", "where_the_layer_swings_from_cycle_to_cycle_so_that_the_last_ones'_mean_is_given": "250 °C", "at_350_°C_where_the_cycles_give_no_growth": {"left_on_each_nm2": {"Al*": 6.0, "AlCl3*": 1.2, "Cl*": 0.49, "C*": 0.46}, "most_limiting_step": "CH3* → CH3(g), in the dose and purge of Al(CH3)2Cl. Its barrier on the bare face is 1.94 eV. Made ten times faster both ways, it raises the growth a few cycles later from 0.017 to 2.5, the most of 30 tried that pile up no residue. Over the last 20 of 200 more cycles the mean growth is 2.5 with that haste, and 0.017 without."}}, "optB88-vdW": {"°C": [100, 150, 200, 250, 300, 350, 400], "Ta in a cycle": [0.029, 0, 0, 0, 0, 0, 0.72], "Al in a cycle": [-0.048, 0, 0, 0, 0, 0, 0.29], "Ta from the precursor alone": [0, 0.0076, 0, 0, 0, 0, 0], "still_changing_in_the_last_cycle": "150 °C", "where_the_film_loses_almost_only_Al,_which_can't_last": "50 °C", "earlier_cycles_that_did_grow_where_the_last_doesn't,_if_ten_or_more": {"175 °C": 13}, "at_350_°C_where_the_cycles_give_no_growth": {"left_on_each_nm2": {"Cl*": 1.8, "AlCl3*": 0.33, "C*": 0.28}, "most_limiting_step": "CH3* → CH3(g), in the dose and purge of Al(CH3)2Cl. Its barrier on the bare face is 2.14 eV. Made ten times faster both ways, it raises the growth a few cycles later from 6.7e-05 to 3.3, the most of 40 tried that pile up no residue. Over the last 20 of 200 more cycles the mean growth is 3.4 with that haste, and 6.7e-05 without."}}, "RPBE": {"°C": [100, 150, 200, 250, 300, 350, 400], "Ta in a cycle": [0, 0, 0, 0.2, 3.1, 13, 16], "Al in a cycle": [-0.031, 0, 0, 0.097, 4.4, 38, 110], "Ta from the precursor alone": [0, 0, 0, 0, 0, 0, -0.037], "atoms from Al(CH3)2Cl alone, in one dose after a long exposure of the clean face": [0, 0, 0, 0.019, 0.67, 9.7, 85], "atoms a nm² in a cycle with longer doses of Al(CH3)2Cl": {"250 °C": {"times as long": [1, 10, 100, 1000], "Ta": [0.2, 1.2, 6.4, 12], "Al": [0.097, 1.3, 19, 46]}, "275 °C, where a longer dose's amounts are still changing": {"times as long": [1, 10, 100, 1000], "Ta": [1.0, 4.5, 12, 14], "Al": [0.69, 13, 41, 160]}, "300 °C": {"times as long": [1, 10, 100], "Ta": [3.1, 11, 14], "Al": [4.4, 32, 93]}}, "still_changing_in_the_last_cycle": "100 °C", "at_225_°C_where_the_cycles_give_no_growth": {"left_on_each_nm2": {"CH3*": 0.65}, "most_limiting_step": "CH3* → CH3(g), in the dose and purge of Al(CH3)2Cl. Its barrier on the bare face is 1.80 eV. Made ten times faster both ways, it raises the growth a few cycles later from 0.0003 to 0.035, the most of 33 tried that pile up no residue. Over the last 20 of 200 more cycles the mean growth is 0.035 with that haste, and 0.0003 without."}}, "rev-vdW-DF2, if every adsorbate crowds every other": {"50 to 250 °C": "no growth of Al3Ta", "275 °C": "self-limited growth, off the film's composition", "300 to 550 °C": "no growth of Al3Ta", "575 °C": "etching", "600 to 650 °C": "self-limited growth, off the film's composition; a dose converts or removes nearly all of the main solid within reach, so the amounts may depend on that assumed depth"}, "rev-vdW-DF2, if a metal atom can join or leave the film with one halogen, as at a kink": {"50 °C": "no growth of Al3Ta", "75 to 150 °C": "no growth of Al3Ta, with solid TaC favoured", "175 °C": "self-limited growth, off the film's composition, with solid TaC favoured", "200 to 300 °C": "self-limited growth, off the film's composition", "325 °C": "self-limited growth, off the film's composition; a dose converts or removes nearly all of the main solid within reach, so the amounts may depend on that assumed depth", "350 to 650 °C": "etching; a dose converts or removes nearly all of the main solid within reach, so the amounts may depend on that assumed depth"}}, "one_simulated_cycle": {"about": "Cycle 8 of rev-vdW-DF2's simulation at 375 °C, on each nm². Only the largest amounts are given.", "doses": [{"dose": "TaCl5", "gases_given_off_less_taken_up": {"TaCl5(g)": -20, "TaCl4(g)": 20, "AlCl3(g)": 4.6}, "left_after_its_purge": {"Cl*": 9.2, "AlCl3*": 0.26}, "change_in_solids": {"Ta(s)": 9.9, "Ta2Al(s)": -4.7}}, {"dose": "Al(CH3)2Cl", "gases_given_off_less_taken_up": {"Al(CH3)2Cl(g)": -460000, "Al(CH3)Cl2(g)": 230000, "Al(CH3)3(g)": 230000, "AlH(CH3)2(g)": 530, "[Al(CH3)2Cl]2(g)": -290, "C2H4(g)": 190, "CH3(g)": 61}, "left_after_its_purge": {"Cl*": 1.9, "AlCl3*": 0.38}, "change_in_solids": {"Ta(s)": -10, "Ta2Al(s)": 5.0}}, {"dose": "H2", "gases_given_off_less_taken_up": {"AlCl3(g)": 0.36, "HCl(g)": 0.14, "H2(g)": -0.086, "AlCl(g)": 0.036, "C2H2(g)": 0.01}, "left_after_its_purge": {"Cl*": 1.5, "AlCl3*": 0.077}, "change_in_solids": {"Ta(s)": 0.19, "Ta2Al(s)": -0.097}}]}, "simulated_window_up_to_400_°C": {"rev-vdW-DF2": "none", "r²SCAN+rVV10": "375 °C", "optB88-vdW": "none", "RPBE": "none", "agreement": "The functionals disagree on whether there is one.", "rev-vdW-DF2, if every adsorbate crowds every other": "none", "rev-vdW-DF2, if a metal atom can join or leave the film with one halogen, as at a kink": "none", "self-limited growth, without the window's other conditions": {"rev-vdW-DF2": "275 and 350 to 400 °C", "r²SCAN+rVV10": "375 °C", "optB88-vdW": "375 to 400 °C", "RPBE": "250 to 275 °C"}}}